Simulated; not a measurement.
{"formula": "Pb3SnTe4", "space_group": "Pm-3m", "property": "surface energy and band edges", "of": {"face": "(1 1 0)", "termination": "half a plane of Pb2Te2, with PbSnTe2 at 2.28 Å beneath it as cut"}, "method": {"name": "r²SCAN+rVV10 on a slab, with HSE06 for the band edges that are marked so", "program": "dft", "known_error": "In our tests on ten faces, ionisation energies were on average 0.4 eV off in HSE06 and 0.8 in r²SCAN, and up to 1.1 and 1.7 too low (MgO), and seven faces' affinities 0.3 and 0.4 eV off on average, and up to 0.9 and 1.2; the surface energy is untested."}, "notes": ["The cut leaves half of one plane on each side, and a face that ends in a whole plane can have very different values.", "The cut breaks 10.2 Pb–Te (3.23 Å) and 3.4 Sn–Te (3.23 Å) bonds per nm², for the two new faces together.", "The slab is bare and stoichiometric. A learned potential (PET-OMat) chose its cut and starting positions, from which r²SCAN+rVV10 relaxed it, with its middle held. A reconstruction may have been missed.", "The remaining notes are on the crystal's structure and ground state.", "Without spin–orbit coupling, the gap in r²SCAN+rVV10 of a compound of Pb, Bi or Po can be far wider than the real one, as it is in PbTe and Bi₂Te₃.", "With spin–orbit coupling a gap in r²SCAN+rVV10 is usually too narrow, so it needn't be nearer the real one than the gap without."], "caution": "Some of these results are doubtful; see the notes after them.", "structure": {"cell": {"a": 6.454}, "sites": [["Pb", "3c", 0, 0.5, 0.5], ["Sn", "1a", 0, 0, 0], ["Te", "1b", 0.5, 0.5, 0.5], ["Te", "3d", 0.5, 0, 0]], "relaxed_in": "r²SCAN+rVV10", "starting_structure": "an ordered model of a disordered alloy, made by putting other elements into a structure from the Materials Project or the Crystallography Open Database and relaxing it with the learned potential PET-OMat", "slab": {"atoms": 40, "thickness_A": 22.8, "surface_cell": {"a": 6.45, "b": 9.13, "gamma": 90.0}}}, "values": {"surface_energy_J_per_m2": 0.42, "ionisation_energy_eV": 3.95, "electron_affinity_eV": 3.75, "ionisation_energy_hse06_eV": 4.03, "electron_affinity_hse06_eV": 3.67, "gap_at_face_eV": 0.2, "tensile_surface_stress_averaged_over_directions_N_per_m": 0.0, "outer_atoms_move_out_from_slab_middle_A": {"Pb": -0.29, "Te": -0.08}}, "ground_state": {"method": "r²SCAN+rVV10", "program": "dft", "energy_above_hull_meV_per_atom": 5, "magnetic_order": "none"}, "notes_on_the_results": {"notes": ["The values leave out spin–orbit coupling, which takes the crystal's gap from 0.20 to 0.00 eV, and can move both band edges. If it inverts the bands, the real face may have states that cross the gap."]}, "run_times": {"this_property": ["The learned potential PET-OMat, first guess at the structure, which DFT may not use (8 atoms): 8 s on 4 vCPUs (Intel Xeon).", "The learned potential PET-OMat, screening and relaxations of candidate slabs, 3 runs (at most 128 atoms): from 29 s (1 face) to 84 s (7 faces) on 16 vCPUs, summing to 2.5 min.", "r²SCAN+rVV10 single point, 12 runs (cell with vacuum): from 13 s (24 atoms, 25 k-points) to 61 s (48 atoms, 10 k-points) on 16 vCPUs (AMD EPYC), summing to 7.6 min.", "r²SCAN+rVV10 single point, 6 runs: from 9 s (8 atoms, 160 k-points) to 37 s (24 atoms, 6 k-points, cell with vacuum) on 4 vCPUs (AMD EPYC), summing to 98 s.", "r²SCAN+rVV10 relaxation in a fixed cell, 8 runs (cell with vacuum): from 13 s (16 atoms, 16 k-points, 4 steps) to 79 s (48 atoms, 8 k-points, 5 steps) on 16 vCPUs (AMD EPYC), summing to 6.5 min.", "r²SCAN+rVV10 single point with band energies, 4 runs (cell with vacuum): from 23 s (24 atoms, 25 k-points, bands at 10 k-points) to 3.7 min (48 atoms, 10 k-points, bands at 14 k-points) on 16 vCPUs, summing to 7.5 min.", "r²SCAN+rVV10 single point with band energies, 2 runs (8 atoms, bands at 1 k-point): 6 s (5×5×5 k-mesh) and 7 s (54 k-points) on 4 vCPUs (AMD EPYC).", "HSE06 single point with band energies, 4 runs (8 atoms, 54 k-points): from 15 s to 27 s (both of those: bands at 2 k-points) on 16 vCPUs (AMD EPYC), summing to 85 s.", "HSE06 single point, 4 runs (cell with vacuum): from 2.2 min (16 atoms, 9 k-points) to 39 min (32 atoms, 6 k-points) on 16 vCPUs (AMD EPYC), summing to 86 min.", "Together these used 30 vCPU-hours.", "These runs were for 4 cuts of its faces together."]}}